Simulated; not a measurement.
{"formula": "NaBr", "space_group": "Fm-3m", "property": "relaxed structure and ground state", "method": {"name": "MS2", "program": "VASP 6.6.1", "in_general": "The crystal is relaxed with density functional theory in VASP, a plane-wave PAW code, using MS2, a meta-GGA functional, with spin. DFT starts from a learned potential's guess (PET-MAD or PET-OMat) where that lies near the starting structure, and from the starting structure too where the guess goes far. A few collinear magnetic orders are tried wherever a moment survives, and the relaxation keeps the starting symmetry unless such an order lowers it. All this is at 0 K, for perfectly ordered crystals, without zero-point energy, spin–orbit coupling, a Hubbard U or long-range dispersion forces. VASP gives the energies, forces and stresses, and our own optimiser moves the atoms and the cell, with the stress corrected for the finite cutoff. In our tests, runs on one structure settled in states up to 0.17 eV per atom apart, and volumes were up to 8% too small."}, "values": {"volume_Å3_per_atom": 25.93, "density_g_per_cm3": 3.3, "formation_energy_eV_per_atom": -1.665, "band_gap_eV": 4.99, "least_direct_gap_eV": 4.99, "magnetic_order": "none"}, "structure": {"cell": {"a": 5.919}, "sites": [["Na", "4a", 0, 0, 0], ["Br", "4b", 0.5, 0.5, 0.5]], "relaxed_in": "MS2", "starting_structure": "a measured one from the Crystallography Open Database", "before_relaxation": {"space_group": "Fm-3m", "cell": {"a": 5.974}, "sites": [["Na", "4a", 0, 0, 0], ["Br", "4b", 0.5, 0.5, 0.5]]}}, "measured": ["Measured at 305 K: a = 5.974 Å (Deshpande, Acta Crystallographica, 1961; COD 9007464). The relaxed volume is 2.7% smaller."], "notes_on_the_results": {"notes": ["Relaxed NaBr: space group Fm-3m, 2 atoms in the primitive cell, 25.93 Å³ per atom, 3.30 g/cm³", "Neighbours: Na has 6 Br at 2.96 Å [NaBr₆ octahedron]. Br has 6 Na at 2.96 Å.", "Formation energy: −1.665 eV per atom, from bcc Na (space group Im-3m) and solid Br₂ (space group Cmce).", "Magnetism: no moments survive from a start with parallel spins.", "Band gap (MS2): 4.99 eV, direct, at Γ."]}, "run_times": {"this_calculation": ["VASP, MS2 single point, 2 runs (2 atoms): 20 s (5×5×5 k-mesh, spin-polarised, light settings) and 44 s (7×7×7 k-mesh) on 4 vCPUs.", "The learned potential PET-OMat, finite-difference Hessian to precondition DFT's relaxation (2 atoms): 9 s on 4 vCPUs (AMD EPYC).", "VASP, MS2 relaxation (2 atoms, 5×5×5 k-mesh, 3 steps): 80 s on 4 vCPUs (AMD EPYC).", "VASP, MS2 single point with band energies (2 atoms, 6×6×6 k-mesh, bands at 47 k-points): 74 s on 4 vCPUs (Intel Xeon).", "Together these used 15 vCPU-minutes."]}}